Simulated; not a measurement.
{"formula": "C12H22CoN4O6", "space_group": "P-1", "property": "magnetic ground state among collinear orders", "method": {"name": "r²SCAN+rVV10", "program": "dft", "known_error": "On insulators without a U in our tests, it told rightly whether a magnet has a net moment or is an antiferromagnet in 124 of 135, missed measured ordered moments by 0.4 μB on average, and gave an order to 9 of 22 that really have none. Its competing phases and elements may have used any of our builds. Put on one zero, their energies agreed within 0.13 meV per atom in nine of ten, but about one magnetic run in fifty ended in another state."}, "notes": ["The moments are spins alone, and a site's is that within a sphere whose radius is about 0.4 of its atom's shortest bond.", "A label such as O2 counts that element's sites, in the structure's order.", "Without a U, the gap in r²SCAN+rVV10 of a compound with moments on an open d shell can be several times too narrow."], "caution": "Some of these results are doubtful; see the notes after them.", "structure": {"cell": {"a": 5.516, "b": 8.53, "c": 8.716, "alpha": 76.05, "beta": 76.81, "gamma": 72.55}, "sites": [["N", "2i", 0.2407, 0.793, 0.902], ["N", "2i", 0.4445, 0.3867, 0.2203], ["H", "2i", 0.035, 0.3511, 0.0376], ["H", "2i", 0.0874, 0.5649, 0.2339], ["H", "2i", 0.0944, 0.3648, 0.3617], ["H", "2i", 0.203, 0.8124, 0.5788], ["H", "2i", 0.2159, 0.1559, 0.7624], ["H", "2i", 0.2308, 0.5063, 0.4087], ["H", "2i", 0.3964, 0.9348, 0.4397], ["H", "2i", 0.3649, 0.419, 0.8126], ["H", "2i", 0.4496, 0.1086, 0.859], ["H", "2i", 0.3928, 0.1539, 0.2005], ["H", "2i", 0.4619, 0.7212, 0.4374], ["Co", "1a", 0, 0, 0], ["C", "2i", 0.1277, 0.868, 0.3375], ["C", "2i", 0.1578, 0.6552, 0.9062], ["C", "2i", 0.1982, 0.4604, 0.3107], ["C", "2i", 0.306, 0.8332, 0.4565], ["C", "2i", 0.3522, 0.5421, 0.8314], ["C", "2i", 0.4816, 0.7639, 0.8244], ["O", "2i", 0.0862, 0.1648, 0.6145], ["O", "2i", 0.2108, 0.9256, 0.1912], ["O", "2i", 0.2605, 0.1476, 0.8703]], "relaxed_in": "r²SCAN+rVV10", "starting_structure": "a measured one from the Crystallography Open Database"}, "values": {"magnetic_order": "ferromagnetic", "kind_of_order_is_decided_in_this_method": false, "net_moment_μB_per_formula_unit": 3.0, "magnetisation_T": 0.093, "site_moments_μB": {"Co": 2.6, "O2": 0.03}, "list_of_orders": [{"order": "spins opposed in all of the Co–Co pairs at 5.52 Å, all at 8.53 Å and none at 8.72 Å", "energy_meV_per_magnetic_atom": -0.2}, {"order": "spins opposed in all of the Co–Co pairs at 5.52 Å, all at 8.53 Å and all at 8.72 Å", "energy_meV_per_magnetic_atom": -0.2}, {"order": "spins opposed in all of the Co–Co pairs at 5.52 Å, none at 8.53 Å and all at 8.72 Å", "energy_meV_per_magnetic_atom": -0.1}, {"order": "spins opposed in all of the Co–Co pairs at 5.52 Å, none at 8.53 Å and none at 8.72 Å", "energy_meV_per_magnetic_atom": -0.1}, {"order": "parallel spins", "energy_meV_per_magnetic_atom": 0}]}, "ground_state": {"method": "r²SCAN+rVV10", "program": "dft", "energy_above_hull_meV_per_atom": 132}, "notes_on_the_results": {"notes": ["By their coarse meshes of k-points, the list's energies can be several meV off.", "The lowest orders that were compared lie within 1 meV per magnetic atom of each other, so in this method the crystal would order only below about 10 K, if at all, unless other pairs of spins couple more strongly.", "Its volume ends 6% smaller than in the measured structure from which it began. The calculation leaves out thermal and zero-point expansion.", "The magnetic order is undecided, since the lowest states are too close to rank with confidence. One of them has opposed spins and no net moment, and the values are for another.", "No state is clearly lower than this one, of those found from nine collinear starts. The list's distances and energies, per Co, are from rougher runs with fewer k-points, on the structure relaxed from parallel spins. With the full k-points, and relaxed only where that promised a gain, the best other state lies 0.2 meV per Co lower. That is so slight that parallel spins are shown by convention. The list leaves out further states, from −0.1 up.", "Other spin states of Co were relaxed from the one that is given, of a net 3 μB per Co, with any net moment held. They kept its symmetry, so another distortion could lower them. The state of 1 μB lies 212 meV per Co higher."]}}